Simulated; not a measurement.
{"formula": "Er4Ir7Ge6", "space_group": "Im-3m", "property": "Mössbauer parameters", "of": {"nucleus": "193Ir"}, "method": {"name": "r²SCAN", "program": "our DFT code", "known_error": "These runs use's own PAW data, which differ from the ground state's."}, "notes": ["Spin–orbit coupling is left out, which can move the gradients at and beside Ir. In our tests it moved some heavy elements' by next to nothing, and Bi's in Bi₂Se₃ by over half.", "The remaining notes are on the crystal's structure and ground state.", "Er is calculated as trivalent, with its 4f electrons held in the core, so their moment and levels are left out. Its PAW file is pslibrary's, regenerated with an added f projector that was set by agreement with VASP.", "The ground state's values with spin–orbit coupling are our DFT code's without it, plus the changes that VASP finds in r²SCAN, since our DFT code can't add it with our PAW files that hold 4f electrons in the core."], "structure": {"cell": {"a": 8.308}, "sites": [["Er", "8c", 0.25, 0.25, 0.25], ["Ir", "2a", 0, 0, 0], ["Ir", "12d", 0.25, 0, 0.5], ["Ge", "12e", 0.3181, 0, 0]], "relaxed_in": "r²SCAN", "starting_structure": "a calculated one from the Materials Project"}, "values": {"sites": {"Ir1": {"isomer_shift_mm_per_s": -0.9, "quadrupole_splitting_mm_per_s": 0}, "Ir2": {"isomer_shift_mm_per_s": -0.09, "quadrupole_splitting_mm_per_s": 0.62, "Vzz_1e21_V_per_m2": 4.0, "asymmetry": 0, "Vzz_axis": "along ⟨100⟩"}}, "mean_isomer_shift_mm_per_s": -0.2}, "ground_state": {"method": "r²SCAN", "program": "our DFT code", "energy_above_hull_meV_per_atom": 0, "magnetic_order_without_4f_moments": "none"}, "notes_on_the_results": {"notes": ["The parameters are for atoms at rest. Velocities are for the γ ray of 73 keV. The splitting has the sign of eQVzz, for the ground level's tabulated quadrupole moment Q of +751 mb (Stone, IAEA, INDC(NDS)-0833, 2021). A site's number counts its element's sites in the structure's order.", "By Löwdin's projections in our DFT code, Ir1's d orbitals hold 8.01 electrons; Ir2's d orbitals hold 8.05 electrons, and dxy + dx²−y² − (dxz + dyz)/2 − dz² is +0.17, with z along the axis of Vzz. These counts move charge from anions to cations, so they compare only between sites with like neighbours, and to about 0.03 electron. A positive imbalance makes Vzz more positive, but uneven p orbitals, which aren't counted, often outweigh it.", "The isomer shift is against Ir metal, from the density at the nucleus by a straight line that is fitted to the measured shifts of 7 sites. So few sites make the known error itself unsure, and five of them are complex ions, which we calculated in salts of our own choice. Any hyperfine field from the 4f moments of Er is left out."]}, "run_times": {"this_property": ["Our DFT code, r²SCAN single point with electric field gradients (17 atoms, 9×9×9 k-mesh): 27 s on 4 vCPUs (Intel Xeon).", "Our DFT code, r²SCAN single point with electric field gradients on a coarser k-mesh as a check (17 atoms, 7×7×7 k-mesh): 44 s on 4 vCPUs (Intel Xeon).", "Our DFT code, r²SCAN single point (17 atoms, 7×7×7 k-mesh): 26 s on 4 vCPUs (AMD EPYC).", "Together these used 6.5 vCPU-minutes."]}}